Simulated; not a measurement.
{"material": "amorphous B₀.₇Y₀.₃O₁.₅ on GaN", "family": "amorphous insulators on GaN and silicon carbide", "design": {"channel": "GaN", "host": "B", "guest": "Y", "share": 0.3, "nitrogen": 0}, "what": "one periodic stack of amorphous B₀.₇Y₀.₃O₁.₅ and GaN(0001), with two interfaces", "formula": "Ga120Y15B35H18N120O84", "method": "Quenched from the melt with the learned potential PET-MAD, and partly relaxed in r²SCAN with the channel's inner planes held. The barriers use this stack's line-up, HSE06 edges for the channel, and dielectric-dependent PBE0 edges for the vibrating glass. The channel is two mirrored halves, whose backs are capped with hydrogen and face each other across a gap.", "check_against_measurements": {"summary": "Barriers for holes were compared with 18 photoemission values from three groups, mostly of simple oxides on GaN. A change of insulator within one group's values was 0.63 eV off, against 1.03 eV for predicting no change, but among the metal oxides alone it was hardly better than predicting no change. Barriers for electrons failed the same check (1.6 eV off, no better than no change), and oxynitrides, the interface's own dipole and the other properties are unchecked.", "properties": {"barrier for holes": {"bar": "missed, with an error in a change of 0.63 eV, where 0.5 was allowed and predicting no change gives 1.03", "least_change_taken_as_resolved": "0.65 eV"}}, "failed": {"barrier for electrons": "an error in a change of 1.63 eV, against a bar of 0.50 and 1.60 for predicting no change"}}, "known_limit": "Against 12 measured cases on GaN and SiC, ten of this method's conduction edges were within about 0.8 eV, as often high as low. MgO's was about 3 eV too low, and that of an oxide of Al and Ti 1.5 eV too high. So a change in the barrier for electrons between insulators was no better than predicting none.", "caveats": ["By our own rule, a cell is partly crystallised if its cations' strongest Bragg peak is over half a perfect crystal's. Glassy ones have 0.15 to 0.4 of it, and some lie between.", "The hybrid's gaps of these glasses can miss those of real films by about 2 eV either way. Silica's is 9.9 eV against a measured 8.9 (Afanas'ev and Stesmans, 2000), and MgO's barriers on GaN are 2.3 eV for holes and 0.1 for electrons, against a measured 1.2 and 2.8 (Supardan and colleagues, 2019)."], "quench_ps": 13.8, "partly_crystallised": false, "strongest_bragg_peak_of_the_cations": 0.164, "barriers_ev": {"electrons": 3.57, "holes": 1.377}, "r2scan_gap_at_one_k_point_ev": 2.231, "largest_force_left_ev_angstrom": 0.069, "structure_from_learned_potential": {"lattice_angstrom": [[9.567, 5.524, 0.0], [-9.567, 5.524, 0.0], [0.0, 0.0, 47.095]], "sites_fractional": [["Ga", 0.9999, 0.4972, 0.5945], ["Ga", 0.1728, 0.8333, 0.5956], ["Ga", 0.0102, 0.0037, 0.5957], ["Ga", 0.166, 0.3306, 0.5964], ["Ga", 0.3303, 0.6682, 0.597], ["Ga", 0.3334, 0.1679, 0.5951], ["Ga", 0.5011, 0.5061, 0.5951], ["Ga", 0.668, 0.8291, 0.5955], ["Ga", 0.5074, 0.0035, 0.5965], ["Ga", 0.6691, 0.3413, 0.5941], ["Ga", 0.8374, 0.6681, 0.5924], ["Ga", 0.8348, 0.1658, 0.595], ["N", 0.1655, 0.6644, 0.5816], ["N", 0.3401, 0.0032, 0.5827], ["N", 0.1698, 0.1689, 0.5809], ["N", 0.3319, 0.5024, 0.5831], ["N", 0.5005, 0.8322, 0.5831], ["N", 0.4988, 0.3364, 0.5826], ["N", 0.6689, 0.6656, 0.5806], ["N", 0.8371, 0.9972, 0.5829], ["N", 0.6701, 0.1728, 0.5824], ["N", 0.8372, 0.5, 0.5802], ["N", 0.0073, 0.8367, 0.5823], ["N", 0.0002, 0.3305, 0.5819], ["Ga", 0.1666, 0.6663, 0.5405], ["Ga", 0.3346, 0.0006, 0.541], ["Ga", 0.1669, 0.1672, 0.5402], ["Ga", 0.3326, 0.5004, 0.5412], ["Ga", 0.4996, 0.8327, 0.5411], ["Ga", 0.4994, 0.3337, 0.5406], ["Ga", 0.6665, 0.6664, 0.5398], ["Ga", 0.8341, 0.9993, 0.541], ["Ga", 0.6671, 0.1674, 0.5407], ["Ga", 0.8341, 0.4995, 0.5396], ["Ga", 0.0017, 0.8346, 0.5405], ["Ga", 0.0002, 0.3328, 0.5406], ["N", 0.0, 0.5, 0.527], ["N", 0.1667, 0.8333, 0.527], ["N", 0.0, 0.0, 0.527], ["N", 0.1667, 0.3333, 0.527], ["N", 0.3333, 0.6667, 0.527], ["N", 0.3333, 0.1667, 0.527], ["N", 0.5, 0.5, 0.527], ["N", 0.6667, 0.8333, 0.527], ["N", 0.5, 0.0, 0.527], ["N", 0.6667, 0.3333, 0.527], ["N", 0.8333, 0.6667, 0.527], ["N", 0.8333, 0.1667, 0.527], ["Ga", 0.0, 0.5, 0.4855], ["Ga", 0.1667, 0.8333, 0.4855], ["Ga", 0.0, 0.0, 0.4855], ["Ga", 0.1667, 0.3333, 0.4855], ["Ga", 0.3333, 0.6667, 0.4855], ["Ga", 0.3333, 0.1667, 0.4855], ["Ga", 0.5, 0.5, 0.4855], ["Ga", 0.6667, 0.8333, 0.4855], ["Ga", 0.5, 0.0, 0.4855], ["Ga", 0.6667, 0.3333, 0.4855], ["Ga", 0.8333, 0.6667, 0.4855], ["Ga", 0.8333, 0.1667, 0.4855], ["N", 0.1667, 0.6667, 0.4719], ["N", 0.3333, 1.0, 0.4719], ["N", 0.1667, 0.1667, 0.4719], ["N", 0.3333, 0.5, 0.4719], ["N", 0.5, 0.8333, 0.4719], ["N", 0.5, 0.3333, 0.4719], ["N", 0.6667, 0.6667, 0.4719], ["N", 0.8333, 1.0, 0.4719], ["N", 0.6667, 0.1667, 0.4719], ["N", 0.8333, 0.5, 0.4719], ["N", 0.0, 0.8333, 0.4719], ["N", 1.0, 0.3333, 0.4719], ["Ga", 0.1667, 0.6667, 0.4303], ["Ga", 0.3333, 1.0, 0.4303], ["Ga", 0.1667, 0.1667, 0.4303], ["Ga", 0.3333, 0.5, 0.4303], ["Ga", 0.5, 0.8333, 0.4303], ["Ga", 0.5, 0.3333, 0.4303], ["Ga", 0.6667, 0.6667, 0.4303], ["Ga", 0.8333, 1.0, 0.4303], ["Ga", 0.6667, 0.1667, 0.4303], ["Ga", 0.8333, 0.5, 0.4303], ["Ga", 0.0, 0.8333, 0.4303], ["Ga", 1.0, 0.3333, 0.4303], ["N", 0.0, 0.5, 0.4167], ["N", 0.1667, 0.8333, 0.4167], ["N", 0.0, 0.0, 0.4167], ["N", 0.1667, 0.3333, 0.4167], ["N", 0.3333, 0.6667, 0.4167], ["N", 0.3333, 0.1667, 0.4167], ["N", 0.5, 0.5, 0.4167], ["N", 0.6667, 0.8333, 0.4167], ["N", 0.5, 0.0, 0.4167], ["N", 0.6667, 0.3333, 0.4167], ["N", 0.8333, 0.6667, 0.4167], ["N", 0.8333, 0.1667, 0.4167], ["Ga", 0.0, 0.5, 0.3752], ["Ga", 0.1667, 0.8333, 0.3752], ["Ga", 0.0, 0.0, 0.3752], ["Ga", 0.1667, 0.3333, 0.3752], ["Ga", 0.3333, 0.6667, 0.3752], ["Ga", 0.3333, 0.1667, 0.3752], ["Ga", 0.5, 0.5, 0.3752], ["Ga", 0.6667, 0.8333, 0.3752], ["Ga", 0.5, 0.0, 0.3752], ["Ga", 0.6667, 0.3333, 0.3752], ["Ga", 0.8333, 0.6667, 0.3752], ["Ga", 0.8333, 0.1667, 0.3752], ["N", 0.1667, 0.6667, 0.3616], ["N", 0.3333, 1.0, 0.3616], ["N", 0.1667, 0.1667, 0.3616], ["N", 0.3333, 0.5, 0.3616], ["N", 0.5, 0.8333, 0.3616], ["N", 0.5, 0.3333, 0.3616], ["N", 0.6667, 0.6667, 0.3616], ["N", 0.8333, 1.0, 0.3616], ["N", 0.6667, 0.1667, 0.3616], ["N", 0.8333, 0.5, 0.3616], ["N", 0.0, 0.8333, 0.3616], ["N", 1.0, 0.3333, 0.3616], ["H", 0.3333, 1.0, 0.3399], ["H", 0.1667, 0.1667, 0.3399], ["H", 0.3333, 0.5, 0.3399], ["H", 0.5, 0.8333, 0.3399], ["H", 0.6667, 0.6667, 0.3399], ["H", 0.6667, 0.1667, 0.3399], ["H", 0.8333, 0.5, 0.3399], ["H", 0.0, 0.8333, 0.3399], ["H", 1.0, 0.3333, 0.3399], ["Ga", 0.0055, 0.5014, 0.9999], ["Ga", 0.1687, 0.8277, 0.0009], ["Ga", 0.0002, 0.9994, 0.9968], ["Ga", 0.1709, 0.3296, 0.998], ["Ga", 0.3366, 0.6647, 0.0008], ["Ga", 0.3342, 0.1621, 0.0012], ["Ga", 0.5033, 0.4962, 0.0005], ["Ga", 0.6639, 0.8288, 0.0017], ["Ga", 0.4985, 0.9978, 0.0021], ["Ga", 0.6725, 0.3297, 0.0033], ["Ga", 0.8326, 0.6609, 0.9997], ["Ga", 0.8285, 0.162, 0.998], ["N", 0.1716, 0.6637, 0.015], ["N", 0.3304, 0.9963, 0.0144], ["N", 0.1651, 0.1625, 0.0133], ["N", 0.335, 0.4962, 0.0133], ["N", 0.5006, 0.8328, 0.015], ["N", 0.5036, 0.3296, 0.0145], ["N", 0.667, 0.6631, 0.0135], ["N", 0.833, 0.9978, 0.0122], ["N", 0.6669, 0.1607, 0.0152], ["N", 0.8383, 0.5, 0.0145], ["N", 0.9988, 0.8315, 0.012], ["N", 0.0011, 0.3288, 0.0107], ["Ga", 0.1675, 0.6663, 0.0556], ["Ga", 0.3326, 0.9996, 0.0556], ["Ga", 0.1658, 0.1659, 0.0546], ["Ga", 0.3331, 0.4992, 0.0548], ["Ga", 0.4998, 0.8332, 0.0558], ["Ga", 0.5002, 0.3328, 0.0556], ["Ga", 0.6667, 0.6658, 0.0552], ["Ga", 0.8342, 0.0005, 0.0543], ["Ga", 0.6672, 0.1655, 0.0559], ["Ga", 0.8347, 0.5009, 0.0555], ["Ga", 0.9998, 0.8338, 0.0542], ["Ga", 0.0004, 0.3326, 0.0539], ["N", 0.0, 0.5, 0.0687], ["N", 0.1667, 0.8333, 0.0687], ["N", 0.0, 0.0, 0.0687], ["N", 0.1667, 0.3333, 0.0687], ["N", 0.3333, 0.6667, 0.0687], ["N", 0.3333, 0.1667, 0.0687], ["N", 0.5, 0.5, 0.0687], ["N", 0.6667, 0.8333, 0.0687], ["N", 0.5, 0.0, 0.0687], ["N", 0.6667, 0.3333, 0.0687], ["N", 0.8333, 0.6667, 0.0687], ["N", 0.8333, 0.1667, 0.0687], ["Ga", 0.0, 0.5, 0.1103], ["Ga", 0.1667, 0.8333, 0.1103], ["Ga", 0.0, 0.0, 0.1103], ["Ga", 0.1667, 0.3333, 0.1103], ["Ga", 0.3333, 0.6667, 0.1103], ["Ga", 0.3333, 0.1667, 0.1103], ["Ga", 0.5, 0.5, 0.1103], ["Ga", 0.6667, 0.8333, 0.1103], ["Ga", 0.5, 0.0, 0.1103], ["Ga", 0.6667, 0.3333, 0.1103], ["Ga", 0.8333, 0.6667, 0.1103], ["Ga", 0.8333, 0.1667, 0.1103], ["N", 0.1667, 0.6667, 0.1239], ["N", 0.3333, 1.0, 0.1239], ["N", 0.1667, 0.1667, 0.1239], ["N", 0.3333, 0.5, 0.1239], ["N", 0.5, 0.8333, 0.1239], ["N", 0.5, 0.3333, 0.1239], ["N", 0.6667, 0.6667, 0.1239], ["N", 0.8333, 1.0, 0.1239], ["N", 0.6667, 0.1667, 0.1239], ["N", 0.8333, 0.5, 0.1239], ["N", 0.0, 0.8333, 0.1239], ["N", 1.0, 0.3333, 0.1239], ["Ga", 0.1667, 0.6667, 0.1654], ["Ga", 0.3333, 1.0, 0.1654], ["Ga", 0.1667, 0.1667, 0.1654], ["Ga", 0.3333, 0.5, 0.1654], ["Ga", 0.5, 0.8333, 0.1654], ["Ga", 0.5, 0.3333, 0.1654], ["Ga", 0.6667, 0.6667, 0.1654], ["Ga", 0.8333, 1.0, 0.1654], ["Ga", 0.6667, 0.1667, 0.1654], ["Ga", 0.8333, 0.5, 0.1654], ["Ga", 0.0, 0.8333, 0.1654], ["Ga", 1.0, 0.3333, 0.1654], ["N", 0.0, 0.5, 0.179], ["N", 0.1667, 0.8333, 0.179], ["N", 0.0, 0.0, 0.179], ["N", 0.1667, 0.3333, 0.179], ["N", 0.3333, 0.6667, 0.179], ["N", 0.3333, 0.1667, 0.179], ["N", 0.5, 0.5, 0.179], ["N", 0.6667, 0.8333, 0.179], ["N", 0.5, 0.0, 0.179], ["N", 0.6667, 0.3333, 0.179], ["N", 0.8333, 0.6667, 0.179], ["N", 0.8333, 0.1667, 0.179], ["Ga", 0.0, 0.5, 0.2206], ["Ga", 0.1667, 0.8333, 0.2206], ["Ga", 0.0, 0.0, 0.2206], ["Ga", 0.1667, 0.3333, 0.2206], ["Ga", 0.3333, 0.6667, 0.2206], ["Ga", 0.3333, 0.1667, 0.2206], ["Ga", 0.5, 0.5, 0.2206], ["Ga", 0.6667, 0.8333, 0.2206], ["Ga", 0.5, 0.0, 0.2206], ["Ga", 0.6667, 0.3333, 0.2206], ["Ga", 0.8333, 0.6667, 0.2206], ["Ga", 0.8333, 0.1667, 0.2206], ["N", 0.1667, 0.6667, 0.2342], ["N", 0.3333, 1.0, 0.2342], ["N", 0.1667, 0.1667, 0.2342], ["N", 0.3333, 0.5, 0.2342], ["N", 0.5, 0.8333, 0.2342], ["N", 0.5, 0.3333, 0.2342], ["N", 0.6667, 0.6667, 0.2342], ["N", 0.8333, 1.0, 0.2342], ["N", 0.6667, 0.1667, 0.2342], ["N", 0.8333, 0.5, 0.2342], ["N", 0.0, 0.8333, 0.2342], ["N", 1.0, 0.3333, 0.2342], ["H", 0.3333, 1.0, 0.2558], ["H", 0.1667, 0.1667, 0.2558], ["H", 0.3333, 0.5, 0.2558], ["H", 0.5, 0.8333, 0.2558], ["H", 0.6667, 0.6667, 0.2558], ["H", 0.6667, 0.1667, 0.2558], ["H", 0.8333, 0.5, 0.2558], ["H", 0.0, 0.8333, 0.2558], ["H", 1.0, 0.3333, 0.2558], ["B", 0.7349, 0.5361, 0.7227], ["O", 0.8137, 0.1257, 0.6338], ["O", 0.8297, 0.7993, 0.8625], ["O", 0.7969, 0.6282, 0.9608], ["B", 0.774, 0.7335, 0.6904], ["B", 0.0654, 0.6689, 0.9523], ["B", 0.7015, 0.7406, 0.8753], ["O", 0.6773, 0.3981, 0.6326], ["O", 0.7669, 0.5006, 0.7477], ["B", 0.6808, 0.0448, 0.6455], ["O", 0.0668, 0.281, 0.6933], ["O", 0.8997, 0.2053, 0.8226], ["O", 0.1005, 0.2287, 0.8404], ["O", 0.8689, 0.1367, 0.7187], ["O", 0.4529, 0.7653, 0.8419], ["Y", 0.5246, 0.2455, 0.8213], ["O", 0.5038, 0.3523, 0.8655], ["B", 0.6861, 0.7996, 0.8033], ["B", 0.1934, 0.0999, 0.6475], ["B", 0.8211, 0.4345, 0.873], ["O", 0.7869, 0.15, 0.9586], ["O", 0.3109, 0.242, 0.8217], ["O", 0.2322, 0.7533, 0.6783], ["O", 0.7249, 0.0785, 0.8756], ["O", 0.6615, 0.8248, 0.8889], ["O", 0.3932, 0.9983, 0.9162], ["O", 0.3186, 0.9151, 0.8244], ["O", 0.3821, 0.5279, 0.8274], ["O", 0.2119, 0.8334, 0.6334], ["B", 0.8758, 0.6984, 0.9377], ["O", 0.6278, 0.4289, 0.7077], ["O", 0.6697, 0.2134, 0.9223], ["O", 0.3753, 0.4463, 0.7429], ["O", 0.884, 0.2553, 0.7749], ["Y", 0.5284, 0.944, 0.8094], ["O", 0.7996, 0.6724, 0.7132], ["O", 0.8476, 0.6472, 0.6304], ["O", 0.071, 0.3174, 0.7434], ["O", 0.8474, 0.7736, 0.9195], ["O", 0.3791, 0.693, 0.9626], ["B", 0.8198, 0.2142, 0.801], ["O", 0.7427, 0.3011, 0.8621], ["O", 0.4132, 0.8761, 0.7694], ["O", 0.2507, 0.8032, 0.887], ["O", 0.1818, 0.1042, 0.6773], ["B", 0.7322, 0.1049, 0.7248], ["O", 0.6883, 0.1911, 0.7314], ["O", 0.3364, 0.1953, 0.9621], ["O", 0.2285, 0.3327, 0.9595], ["O", 0.508, 0.8767, 0.93], ["B", 0.2273, 0.235, 0.8432], ["O", 0.4752, 0.0176, 0.9642], ["O", 0.2849, 0.2212, 0.7221], ["O", 0.1574, 0.3144, 0.6347], ["B", 0.4567, 0.9685, 0.9381], ["O", 0.5079, 0.5424, 0.6348], ["O", 0.6849, 0.1751, 0.8045], ["O", 0.1597, 0.7968, 0.9627], ["O", 0.5566, 0.0097, 0.6342], ["O", 0.6332, 0.8177, 0.9621], ["B", 0.9697, 0.4986, 0.6596], ["O", 0.0731, 0.8333, 0.84], ["Y", 0.4861, 0.88, 0.8807], ["Y", 0.5217, 0.3822, 0.6679], ["O", 0.7643, 0.7494, 0.7935], ["Y", 0.8052, 0.9564, 0.9285], ["B", 0.2491, 0.7542, 0.6483], ["B", 0.6732, 0.1578, 0.8652], ["O", 0.4838, 0.4446, 0.9615], ["B", 0.3404, 0.3688, 0.7197], ["O", 0.0301, 0.5408, 0.962], ["O", 0.0621, 0.0262, 0.6348], ["O", 0.6722, 0.7946, 0.6337], ["B", 0.6103, 0.9079, 0.6924], ["Y", 0.9798, 0.7395, 0.8825], ["O", 0.8454, 0.8701, 0.686], ["B", 0.0217, 0.3004, 0.7707], ["Y", 0.777, 0.563, 0.7918], ["O", 0.2581, 0.2219, 0.8717], ["O", 0.93, 0.5101, 0.8095], ["O", 0.5343, 0.7197, 0.7989], ["Y", 0.5437, 0.2594, 0.7412], ["O", 0.9478, 0.5274, 0.86], ["O", 0.4971, 0.7864, 0.6882], ["O", 0.1609, 0.9452, 0.9034], ["B", 0.4032, 0.9948, 0.7636], ["B", 0.148, 0.6394, 0.6961], ["O", 0.444, 0.1001, 0.7825], ["O", 0.7797, 0.4896, 0.8939], ["B", 0.4514, 0.665, 0.8246], ["B", 0.003, 0.253, 0.719], ["B", 0.0509, 0.3077, 0.8228], ["O", 0.6357, 0.9597, 0.7205], ["O", 0.6636, 0.641, 0.6716], ["B", 0.6179, 0.6691, 0.6463], ["O", 0.1129, 0.3278, 0.793], ["B", 0.3511, 0.3284, 0.9598], ["B", 0.7941, 0.5207, 0.6419], ["O", 0.4014, 0.2934, 0.9115], ["O", 0.9896, 0.0145, 0.958], ["Y", 0.9404, 0.0738, 0.6703], ["O", 0.727, 0.9236, 0.8172], ["O", 0.3776, 0.0138, 0.736], ["O", 0.0592, 0.5141, 0.6819], ["O", 0.6072, 0.5967, 0.8738], ["B", 0.2963, 0.162, 0.6965], ["O", 0.8551, 0.5067, 0.6666], ["O", 0.3203, 0.1717, 0.6346], ["O", 0.0714, 0.4344, 0.835], ["B", 0.6026, 0.4917, 0.8575], ["B", 0.7218, 0.2222, 0.9484], ["Y", 0.3656, 0.4158, 0.7888], ["O", 0.0023, 0.4755, 0.6335], ["B", 0.263, 0.9108, 0.9026], ["B", 0.3897, 0.2936, 0.8834], ["O", 0.2969, 0.6686, 0.637], ["B", 0.9851, 0.4894, 0.8328], ["O", 0.1767, 0.644, 0.7231], ["O", 0.5385, 0.0817, 0.8543], ["Y", 0.8774, 0.0305, 0.8557], ["Y", 0.3835, 0.8248, 0.7234], ["Y", 0.2287, 0.4618, 0.6658], ["O", 0.7083, 0.3213, 0.9653], ["Y", 0.624, 0.3868, 0.9286], ["B", 0.1966, 0.8723, 0.8327], ["O", 0.3657, 0.4179, 0.6916], ["O", 0.9859, 0.6758, 0.9293], ["O", 0.4213, 0.1811, 0.6896], ["O", 0.6715, 0.493, 0.8342], ["O", 0.6985, 0.0078, 0.6727], ["O", 0.9711, 0.072, 0.8993], ["B", 0.5031, 0.7871, 0.9527], ["O", 0.5475, 0.38, 0.7844], ["Y", 0.1557, 0.1209, 0.9238]]}, "structure_after_r2scan": {"lattice_angstrom": [[9.567, 5.524, 0.0], [-9.567, 5.524, 0.0], [0.0, 0.0, 47.095]], "sites_fractional": [["Ga", 0.0003, 0.4992, 0.5957], ["Ga", 0.1704, 0.8357, 0.5943], ["Ga", 0.0052, 0.0047, 0.5946], ["Ga", 0.1654, 0.3328, 0.597], ["Ga", 0.3298, 0.6729, 0.5973], ["Ga", 0.3298, 0.1679, 0.595], ["Ga", 0.4988, 0.5083, 0.5955], ["Ga", 0.6655, 0.8311, 0.595], ["Ga", 0.5047, 0.0057, 0.5963], ["Ga", 0.6663, 0.3424, 0.5952], ["Ga", 0.8353, 0.6689, 0.5931], ["Ga", 0.8317, 0.167, 0.5948], ["N", 0.1641, 0.6656, 0.5815], ["N", 0.3388, 0.0055, 0.582], ["N", 0.1676, 0.1711, 0.5806], ["N", 0.3307, 0.5057, 0.5833], ["N", 0.4991, 0.8353, 0.5827], ["N", 0.4968, 0.3382, 0.583], ["N", 0.6672, 0.6667, 0.5808], ["N", 0.8337, 0.999, 0.5823], ["N", 0.668, 0.1752, 0.5823], ["N", 0.8361, 0.5006, 0.5812], ["N", 0.0036, 0.8371, 0.5819], ["N", 0.9989, 0.3324, 0.5824], ["Ga", 0.1664, 0.666, 0.5405], ["Ga", 0.3348, 0.0012, 0.5407], ["Ga", 0.167, 0.1679, 0.5401], ["Ga", 0.3324, 0.5009, 0.5414], ["Ga", 0.4991, 0.8331, 0.5411], ["Ga", 0.4993, 0.334, 0.5409], ["Ga", 0.6664, 0.6664, 0.54], ["Ga", 0.8335, 0.9996, 0.5407], ["Ga", 0.6667, 0.1679, 0.5408], ["Ga", 0.8342, 0.4995, 0.5402], ["Ga", 0.0009, 0.8342, 0.5404], ["Ga", 0.0003, 0.3333, 0.541], ["N", 0.0, 0.5, 0.527], ["N", 0.1667, 0.8333, 0.527], ["N", 0.0, 0.0, 0.527], ["N", 0.1667, 0.3333, 0.527], ["N", 0.3333, 0.6667, 0.527], ["N", 0.3333, 0.1667, 0.527], ["N", 0.5, 0.5, 0.527], ["N", 0.6667, 0.8333, 0.527], ["N", 0.5, 0.0, 0.527], ["N", 0.6667, 0.3333, 0.527], ["N", 0.8333, 0.6667, 0.527], ["N", 0.8333, 0.1667, 0.527], ["Ga", 0.0, 0.5, 0.4855], ["Ga", 0.1667, 0.8333, 0.4855], ["Ga", 0.0, 0.0, 0.4855], ["Ga", 0.1667, 0.3333, 0.4855], ["Ga", 0.3333, 0.6667, 0.4855], ["Ga", 0.3333, 0.1667, 0.4855], ["Ga", 0.5, 0.5, 0.4855], ["Ga", 0.6667, 0.8333, 0.4855], ["Ga", 0.5, 0.0, 0.4855], ["Ga", 0.6667, 0.3333, 0.4855], ["Ga", 0.8333, 0.6667, 0.4855], ["Ga", 0.8333, 0.1667, 0.4855], ["N", 0.1667, 0.6667, 0.4719], ["N", 0.3333, 1.0, 0.4719], ["N", 0.1667, 0.1667, 0.4719], ["N", 0.3333, 0.5, 0.4719], ["N", 0.5, 0.8333, 0.4719], ["N", 0.5, 0.3333, 0.4719], ["N", 0.6667, 0.6667, 0.4719], ["N", 0.8333, 1.0, 0.4719], ["N", 0.6667, 0.1667, 0.4719], ["N", 0.8333, 0.5, 0.4719], ["N", 0.0, 0.8333, 0.4719], ["N", 1.0, 0.3333, 0.4719], ["Ga", 0.1667, 0.6667, 0.4303], ["Ga", 0.3333, 1.0, 0.4303], ["Ga", 0.1667, 0.1667, 0.4303], ["Ga", 0.3333, 0.5, 0.4303], ["Ga", 0.5, 0.8333, 0.4303], ["Ga", 0.5, 0.3333, 0.4303], ["Ga", 0.6667, 0.6667, 0.4303], ["Ga", 0.8333, 1.0, 0.4303], ["Ga", 0.6667, 0.1667, 0.4303], ["Ga", 0.8333, 0.5, 0.4303], ["Ga", 0.0, 0.8333, 0.4303], ["Ga", 1.0, 0.3333, 0.4303], ["N", 0.0, 0.5, 0.4167], ["N", 0.1667, 0.8333, 0.4167], ["N", 0.0, 0.0, 0.4167], ["N", 0.1667, 0.3333, 0.4167], ["N", 0.3333, 0.6667, 0.4167], ["N", 0.3333, 0.1667, 0.4167], ["N", 0.5, 0.5, 0.4167], ["N", 0.6667, 0.8333, 0.4167], ["N", 0.5, 0.0, 0.4167], ["N", 0.6667, 0.3333, 0.4167], ["N", 0.8333, 0.6667, 0.4167], ["N", 0.8333, 0.1667, 0.4167], ["Ga", 0.0, 0.5, 0.3752], ["Ga", 0.1667, 0.8333, 0.3752], ["Ga", 0.0, 0.0, 0.3752], ["Ga", 0.1667, 0.3333, 0.3752], ["Ga", 0.3333, 0.6667, 0.3752], ["Ga", 0.3333, 0.1667, 0.3752], ["Ga", 0.5, 0.5, 0.3752], ["Ga", 0.6667, 0.8333, 0.3752], ["Ga", 0.5, 0.0, 0.3752], ["Ga", 0.6667, 0.3333, 0.3752], ["Ga", 0.8333, 0.6667, 0.3752], ["Ga", 0.8333, 0.1667, 0.3752], ["N", 0.1667, 0.6667, 0.3616], ["N", 0.3333, 1.0, 0.3616], ["N", 0.1667, 0.1667, 0.3616], ["N", 0.3333, 0.5, 0.3616], ["N", 0.5, 0.8333, 0.3616], ["N", 0.5, 0.3333, 0.3616], ["N", 0.6667, 0.6667, 0.3616], ["N", 0.8333, 1.0, 0.3616], ["N", 0.6667, 0.1667, 0.3616], ["N", 0.8333, 0.5, 0.3616], ["N", 0.0, 0.8333, 0.3616], ["N", 1.0, 0.3333, 0.3616], ["H", 0.3333, 1.0, 0.3399], ["H", 0.1667, 0.1667, 0.3399], ["H", 0.3333, 0.5, 0.3399], ["H", 0.5, 0.8333, 0.3399], ["H", 0.6667, 0.6667, 0.3399], ["H", 0.6667, 0.1667, 0.3399], ["H", 0.8333, 0.5, 0.3399], ["H", 0.0, 0.8333, 0.3399], ["H", 1.0, 0.3333, 0.3399], ["Ga", 0.0041, 0.5021, 0.9997], ["Ga", 0.1672, 0.8279, 0.0007], ["Ga", 0.9998, 0.0006, 0.997], ["Ga", 0.1701, 0.3304, 0.9982], ["Ga", 0.335, 0.6645, 0.0013], ["Ga", 0.3337, 0.1628, 0.001], ["Ga", 0.5022, 0.4966, 0.0005], ["Ga", 0.662, 0.8296, 0.0016], ["Ga", 0.4971, 0.999, 0.0024], ["Ga", 0.6717, 0.3306, 0.0032], ["Ga", 0.8319, 0.6624, 1.0], ["Ga", 0.8274, 0.1628, 0.9982], ["N", 0.1703, 0.664, 0.015], ["N", 0.3285, 0.9966, 0.0145], ["N", 0.165, 0.1635, 0.0134], ["N", 0.3343, 0.4964, 0.0136], ["N", 0.4993, 0.8337, 0.0151], ["N", 0.503, 0.3302, 0.0145], ["N", 0.6657, 0.6641, 0.0135], ["N", 0.8317, 0.9983, 0.0122], ["N", 0.6663, 0.1617, 0.0153], ["N", 0.8375, 0.5008, 0.0145], ["N", 0.9985, 0.8326, 0.0122], ["N", 0.0004, 0.3297, 0.0108], ["Ga", 0.1673, 0.6664, 0.0556], ["Ga", 0.3322, 0.9996, 0.0556], ["Ga", 0.1658, 0.166, 0.0546], ["Ga", 0.333, 0.4992, 0.0549], ["Ga", 0.4997, 0.8334, 0.0558], ["Ga", 0.5002, 0.3328, 0.0555], ["Ga", 0.6665, 0.666, 0.0552], ["Ga", 0.8339, 0.0005, 0.0542], ["Ga", 0.6671, 0.1658, 0.0559], ["Ga", 0.8347, 0.5009, 0.0554], ["Ga", 0.9998, 0.834, 0.0542], ["Ga", 0.0004, 0.3328, 0.0538], ["N", 0.0, 0.5, 0.0687], ["N", 0.1667, 0.8333, 0.0687], ["N", 0.0, 0.0, 0.0687], ["N", 0.1667, 0.3333, 0.0687], ["N", 0.3333, 0.6667, 0.0687], ["N", 0.3333, 0.1667, 0.0687], ["N", 0.5, 0.5, 0.0687], ["N", 0.6667, 0.8333, 0.0687], ["N", 0.5, 0.0, 0.0687], ["N", 0.6667, 0.3333, 0.0687], ["N", 0.8333, 0.6667, 0.0687], ["N", 0.8333, 0.1667, 0.0687], ["Ga", 0.0, 0.5, 0.1103], ["Ga", 0.1667, 0.8333, 0.1103], ["Ga", 0.0, 0.0, 0.1103], ["Ga", 0.1667, 0.3333, 0.1103], ["Ga", 0.3333, 0.6667, 0.1103], ["Ga", 0.3333, 0.1667, 0.1103], ["Ga", 0.5, 0.5, 0.1103], ["Ga", 0.6667, 0.8333, 0.1103], ["Ga", 0.5, 0.0, 0.1103], ["Ga", 0.6667, 0.3333, 0.1103], ["Ga", 0.8333, 0.6667, 0.1103], ["Ga", 0.8333, 0.1667, 0.1103], ["N", 0.1667, 0.6667, 0.1239], ["N", 0.3333, 1.0, 0.1239], ["N", 0.1667, 0.1667, 0.1239], ["N", 0.3333, 0.5, 0.1239], ["N", 0.5, 0.8333, 0.1239], ["N", 0.5, 0.3333, 0.1239], ["N", 0.6667, 0.6667, 0.1239], ["N", 0.8333, 1.0, 0.1239], ["N", 0.6667, 0.1667, 0.1239], ["N", 0.8333, 0.5, 0.1239], ["N", 0.0, 0.8333, 0.1239], ["N", 1.0, 0.3333, 0.1239], ["Ga", 0.1667, 0.6667, 0.1654], ["Ga", 0.3333, 1.0, 0.1654], ["Ga", 0.1667, 0.1667, 0.1654], ["Ga", 0.3333, 0.5, 0.1654], ["Ga", 0.5, 0.8333, 0.1654], ["Ga", 0.5, 0.3333, 0.1654], ["Ga", 0.6667, 0.6667, 0.1654], ["Ga", 0.8333, 1.0, 0.1654], ["Ga", 0.6667, 0.1667, 0.1654], ["Ga", 0.8333, 0.5, 0.1654], ["Ga", 0.0, 0.8333, 0.1654], ["Ga", 1.0, 0.3333, 0.1654], ["N", 0.0, 0.5, 0.179], ["N", 0.1667, 0.8333, 0.179], ["N", 0.0, 0.0, 0.179], ["N", 0.1667, 0.3333, 0.179], ["N", 0.3333, 0.6667, 0.179], ["N", 0.3333, 0.1667, 0.179], ["N", 0.5, 0.5, 0.179], ["N", 0.6667, 0.8333, 0.179], ["N", 0.5, 0.0, 0.179], ["N", 0.6667, 0.3333, 0.179], ["N", 0.8333, 0.6667, 0.179], ["N", 0.8333, 0.1667, 0.179], ["Ga", 0.0, 0.5, 0.2206], ["Ga", 0.1667, 0.8333, 0.2206], ["Ga", 0.0, 0.0, 0.2206], ["Ga", 0.1667, 0.3333, 0.2206], ["Ga", 0.3333, 0.6667, 0.2206], ["Ga", 0.3333, 0.1667, 0.2206], ["Ga", 0.5, 0.5, 0.2206], ["Ga", 0.6667, 0.8333, 0.2206], ["Ga", 0.5, 0.0, 0.2206], ["Ga", 0.6667, 0.3333, 0.2206], ["Ga", 0.8333, 0.6667, 0.2206], ["Ga", 0.8333, 0.1667, 0.2206], ["N", 0.1667, 0.6667, 0.2342], ["N", 0.3333, 1.0, 0.2342], ["N", 0.1667, 0.1667, 0.2342], ["N", 0.3333, 0.5, 0.2342], ["N", 0.5, 0.8333, 0.2342], ["N", 0.5, 0.3333, 0.2342], ["N", 0.6667, 0.6667, 0.2342], ["N", 0.8333, 1.0, 0.2342], ["N", 0.6667, 0.1667, 0.2342], ["N", 0.8333, 0.5, 0.2342], ["N", 0.0, 0.8333, 0.2342], ["N", 1.0, 0.3333, 0.2342], ["H", 0.3333, 1.0, 0.2558], ["H", 0.1667, 0.1667, 0.2558], ["H", 0.3333, 0.5, 0.2558], ["H", 0.5, 0.8333, 0.2558], ["H", 0.6667, 0.6667, 0.2558], ["H", 0.6667, 0.1667, 0.2558], ["H", 0.8333, 0.5, 0.2558], ["H", 0.0, 0.8333, 0.2558], ["H", 1.0, 0.3333, 0.2558], ["B", 0.7363, 0.5592, 0.7216], ["O", 0.8064, 0.1294, 0.6335], ["O", 0.8261, 0.8094, 0.8637], ["O", 0.7975, 0.6339, 0.9614], ["B", 0.7703, 0.7509, 0.6894], ["B", 0.0621, 0.6684, 0.952], ["B", 0.6996, 0.7518, 0.8773], ["O", 0.67, 0.3981, 0.634], ["O", 0.7559, 0.5269, 0.7482], ["B", 0.6735, 0.052, 0.6457], ["O", 0.0587, 0.3058, 0.692], ["O", 0.8909, 0.2121, 0.822], ["O", 0.0907, 0.2301, 0.8395], ["O", 0.8647, 0.1648, 0.7182], ["O", 0.4682, 0.7654, 0.8455], ["Y", 0.5252, 0.2552, 0.8247], ["O", 0.4959, 0.366, 0.8668], ["B", 0.683, 0.8087, 0.804], ["B", 0.1774, 0.0961, 0.646], ["B", 0.8048, 0.4321, 0.8731], ["O", 0.785, 0.1511, 0.9588], ["O", 0.307, 0.2504, 0.8231], ["O", 0.2425, 0.789, 0.677], ["O", 0.7145, 0.0839, 0.8746], ["O", 0.6625, 0.8365, 0.8917], ["O", 0.3825, 0.003, 0.9179], ["O", 0.2791, 0.8121, 0.8217], ["O", 0.3812, 0.5284, 0.8288], ["O", 0.2062, 0.8426, 0.6319], ["B", 0.8742, 0.7013, 0.9379], ["O", 0.6361, 0.4488, 0.7058], ["O", 0.6662, 0.2121, 0.9224], ["O", 0.394, 0.413, 0.7439], ["O", 0.877, 0.2595, 0.774], ["Y", 0.5117, 0.9384, 0.8106], ["O", 0.8046, 0.6937, 0.7115], ["O", 0.839, 0.6464, 0.6312], ["O", 0.07, 0.3423, 0.7427], ["O", 0.8464, 0.778, 0.92], ["O", 0.374, 0.6892, 0.9632], ["B", 0.8097, 0.2156, 0.8], ["O", 0.7151, 0.2992, 0.8614], ["O", 0.4163, 0.9046, 0.768], ["O", 0.2467, 0.8076, 0.8879], ["O", 0.159, 0.0951, 0.6754], ["B", 0.7305, 0.1398, 0.7245], ["O", 0.6894, 0.2292, 0.7301], ["O", 0.3362, 0.1976, 0.9621], ["O", 0.2257, 0.3329, 0.9597], ["O", 0.4934, 0.8749, 0.9308], ["B", 0.2199, 0.2432, 0.8438], ["O", 0.4733, 0.0225, 0.9649], ["O", 0.2254, 0.2141, 0.7187], ["O", 0.1625, 0.3249, 0.6353], ["B", 0.4468, 0.9697, 0.939], ["O", 0.5025, 0.5475, 0.6351], ["O", 0.6737, 0.1732, 0.8033], ["O", 0.1562, 0.7965, 0.9625], ["O", 0.5492, 0.0169, 0.6343], ["O", 0.6276, 0.8219, 0.9621], ["B", 0.9795, 0.5172, 0.6607], ["O", 0.0703, 0.8215, 0.8398], ["Y", 0.4805, 0.8797, 0.8821], ["Y", 0.5114, 0.3899, 0.6691], ["O", 0.7631, 0.7602, 0.7945], ["Y", 0.8035, 0.961, 0.9295], ["B", 0.2541, 0.7747, 0.6475], ["B", 0.6551, 0.1553, 0.8644], ["O", 0.4815, 0.4465, 0.9618], ["B", 0.3233, 0.3582, 0.7198], ["O", 0.0272, 0.5407, 0.9618], ["O", 0.0466, 0.0297, 0.6332], ["O", 0.6623, 0.8006, 0.6333], ["B", 0.6034, 0.9313, 0.6944], ["Y", 0.9743, 0.7423, 0.8826], ["O", 0.8374, 0.887, 0.6847], ["B", 0.0164, 0.3126, 0.77], ["Y", 0.7753, 0.5747, 0.7938], ["O", 0.249, 0.2371, 0.8727], ["O", 0.9176, 0.5064, 0.8106], ["O", 0.5303, 0.722, 0.8003], ["Y", 0.5505, 0.3039, 0.7429], ["O", 0.9342, 0.5189, 0.8611], ["O", 0.4867, 0.8121, 0.6919], ["O", 0.1534, 0.9493, 0.9028], ["B", 0.3947, 0.0191, 0.771], ["B", 0.1587, 0.6822, 0.6961], ["O", 0.4052, 0.073, 0.7972], ["O", 0.7667, 0.4877, 0.8944], ["B", 0.4545, 0.6663, 0.8266], ["B", 0.9993, 0.2787, 0.7182], ["B", 0.0419, 0.3114, 0.8224], ["O", 0.6303, 0.9956, 0.7212], ["O", 0.6552, 0.6541, 0.6721], ["B", 0.6108, 0.6768, 0.6463], ["O", 0.1062, 0.3358, 0.7925], ["B", 0.349, 0.3298, 0.9597], ["B", 0.7894, 0.5203, 0.6429], ["O", 0.392, 0.3012, 0.9124], ["O", 0.9889, 0.0187, 0.9584], ["Y", 0.9355, 0.0917, 0.6699], ["O", 0.7209, 0.9325, 0.8173], ["O", 0.3797, 0.0736, 0.7459], ["O", 0.0742, 0.5517, 0.683], ["O", 0.603, 0.6089, 0.8762], ["B", 0.2633, 0.1623, 0.696], ["O", 0.8564, 0.5089, 0.6667], ["O", 0.3071, 0.1647, 0.6341], ["O", 0.0654, 0.4369, 0.8356], ["B", 0.5979, 0.5057, 0.8593], ["B", 0.7196, 0.2228, 0.9485], ["Y", 0.3599, 0.415, 0.7904], ["O", 0.0154, 0.4889, 0.6351], ["B", 0.2562, 0.9153, 0.9029], ["B", 0.3808, 0.3065, 0.8842], ["O", 0.3031, 0.6878, 0.6374], ["B", 0.9745, 0.4865, 0.8337], ["O", 0.1797, 0.7032, 0.7234], ["O", 0.5188, 0.0734, 0.8541], ["Y", 0.8692, 0.038, 0.8559], ["Y", 0.3811, 0.8934, 0.7225], ["Y", 0.2272, 0.4784, 0.6659], ["O", 0.7064, 0.3228, 0.9652], ["Y", 0.6144, 0.3808, 0.9288], ["B", 0.1768, 0.8187, 0.8308], ["O", 0.3568, 0.4281, 0.6936], ["O", 0.9821, 0.6757, 0.9291], ["O", 0.3961, 0.1919, 0.6925], ["O", 0.6719, 0.5105, 0.8366], ["O", 0.692, 0.0221, 0.6733], ["O", 0.9647, 0.08, 0.8997], ["B", 0.4957, 0.7873, 0.9531], ["O", 0.5485, 0.3843, 0.7873], ["Y", 0.149, 0.1261, 0.9235]]}, "definitions": "The barrier for holes is the channel's valence edge less the insulator's, and that for electrons is the insulator's conduction edge less the channel's. By our own rule, the glass's valence edge passes over one filled level for every 20 anions, which in oxides usually puts it 0.2 to 0.7 eV under the highest, and with nitrogen can put it further. Its conduction edge passes over up to as many empty levels that are spread over fewer than ten atoms.", "run_times": ["r²SCAN and HSE06 on the channel's crystal (4 atoms): 11 s on 16 vCPUs (Intel Xeon).", "melt, quench and vibrations of the glass with PET-MAD, 6 runs (125 atoms): 1,434 to 1,742 s each on 4 vCPUs (Intel Xeon).", "r²SCAN relaxation of the glass in the DFT code, 6 runs (125 atoms): 213 to 490 s each on 16 vCPUs (AMD EPYC, Intel Xeon).", "levels of the glass in the DFT code, once with HSE06 and twice with dielectric-dependent PBE0, 6 runs (125 atoms): 249 to 910 s each on 16 vCPUs (AMD EPYC, Intel Xeon).", "melt and quench of the insulator on the channel with PET-MAD, 10 runs (302 atoms): 720 to 1,773 s each on 16 vCPUs (AMD EPYC, Intel Xeon).", "r²SCAN relaxation of the stack in the DFT code, 10 runs (392 atoms): 512 to 1,611 s each on 16 vCPUs (AMD EPYC, Intel Xeon)."]}